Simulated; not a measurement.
{"formula": "Zr2FeAg", "space_group": "P4/mmm", "property": "Bader charges", "method": {"name": "r²SCAN, with Bader's analysis of the density", "program": "our DFT code", "known_error": "In our tests on over 100 crystals, our DFT code's and VASP's mean charges of an element differed by 0.01 e in the median, and by about 0.3 e at most, in perchlorates, where our DFT code's match a calculation with all the electrons."}, "notes": ["A Bader charge is not an oxidation state: in a salt it's usually smaller, and in an alloy it also counts how the atoms share the space.", "Our own script averages the atoms' charges, and gives any maximum of the density on a bond between two like atoms of a non-metal or metalloid to those atoms.", "Electrons between the atoms, as in an electride, count as an atom's unless the density has a maximum there.", "The remaining notes are on the crystal's structure and ground state.", "r²SCAN puts the magnetic metals Cr, Fe and Co too low in energy beside many of their compounds, so one that has been made can seem unstable, most of all where that element is among its competing phases.", "r²SCAN can give a metal moments that are too large, or that the real one lacks, and can choose the wrong order."], "values": {"mean_charges_e": {"Zr": 1.23, "Fe": -1.32, "Ag": -1.15}, "mean_basin_volumes_Å3": {"Zr": 15.8, "Fe": 18.8, "Ag": 23.5}}, "structure": {"cell": {"a": 3.236, "c": 7.049}, "sites": [["Zr", "2g", 0, 0, 0.2208], ["Fe", "1c", 0.5, 0.5, 0], ["Ag", "1d", 0.5, 0.5, 0.5]], "relaxed_in": "r²SCAN", "starting_structure": "a calculated one from the Alexandria database"}, "ground_state": {"method": "r²SCAN", "program": "our DFT code", "energy_above_hull_meV_per_atom": 95, "magnetic_order": "antiferromagnetic"}, "run_times": {"this_property": ["Our DFT code, r²SCAN single point with Bader charges (8 atoms, 1,452 k-points, spin-polarised): 28 s on 16 vCPUs (AMD EPYC)."]}}